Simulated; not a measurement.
{"formula": "CuAuIn2S4", "space_group": "Fmm2", "property": "relaxed structure and formation energy", "method": {"name": "r²SCAN", "program": "dft", "known_error": "On compounds other than oxides and halides in our tests, it missed measured formation enthalpies by 0.06 eV per atom and volumes by 1.6% on average. Its competing phases and elements may have used any of our builds. Put on one zero, their energies agreed within 0.13 meV per atom in nine of ten, but about one magnetic run in fifty ended in another state."}, "notes": ["A learned potential took the relaxation's first steps, and DFT finished it. No distortion of lower symmetry was looked for, except any that an order of spins or orbitals brings, so the crystal may be unstable against one.", "The values with spin–orbit coupling rest on a further run, with no atom moved. All the others leave it out.", "The hull is built from a list of measured and predicted phases of these elements, in the same method. Most of those were relaxed by a learned potential and then loosely by DFT, which in a few left the potential's cell as it was.", "In our tests the cohesive energies of 22 transition metals missed by 0.4 eV per atom on average, and a compound carries its elements' errors in proportion.", "A label such as S1 counts that element's sites, in the structure's order.", "The formation energy is relative to fcc Cu, fcc Au, tetragonal In and orthorhombic S₈.", "Our list of phases has no other structure of this formula, so none was compared.", "r²SCAN puts Cu's and Ag's filled d levels too high, so such a compound's gap is typically 0.6 to 1.1 eV too narrow, and can close."], "values": {"formation_energy_eV_per_atom": -0.536, "energy_above_hull_meV_per_atom": 51, "cohesive_energy_eV_per_atom": 3.53, "band_gap_eV": 0.96, "gap_is_direct": true, "least_direct_gap_eV": 0.96, "density_g_per_cm3": 5.62, "volume_Å3_per_atom": 22.83, "magnetic_order": "none", "formation_energy_with_spin_orbit_eV_per_atom": -0.53, "band_gap_with_spin_orbit_eV": 0.97, "least_direct_gap_with_spin_orbit_eV": 0.97, "dimensions_of_bonding": 3, "is_polar": true, "nearest_neighbours_Å": {"Cu–S": 2.26, "Au–S": 2.32, "In–S": 2.49}, "neighbours": {"Cu": "4 S (2 at 2.26 and 2 at 2.34 Å) [CuS₄ tetrahedron, angles 95 to 121°]", "Au": "4 S (2 at 2.32 and 2 at 3.02 Å, the nearest two 158° apart) [AuS₄, with angles of 84, 98 and 158°]", "In": "4 S (2 at 2.49 and 2 at 2.54 Å) [InS₄ tetrahedron, angles 105 to 116°]", "S1": "1 Cu at 2.26 Å, 2 In at 2.49 Å and 1 Au at 3.02 Å", "S2": "1 Au at 2.32 Å, 1 Cu at 2.34 Å and 2 In at 2.54 Å"}, "shortest_distances_of_other_pairs_Å": {"Au–In": 3.46, "Cu–In": 3.83, "In–In": 3.99}, "lowest_mixture_of_other_formulas": [{"formula": "AuInS2", "space_group": "R-3m", "share_of_atoms": 0.5, "formation_energy_eV_per_atom": -0.534, "structure_is_from": "OQMD"}, {"formula": "CuInS2", "space_group": "I-42d", "share_of_atoms": 0.5, "formation_energy_eV_per_atom": -0.64, "structure_is_from": "the Materials Project"}], "energy_above_that_mixture_meV_per_atom": 51}, "structure": {"cell": {"a": 7.994, "b": 7.987, "c": 11.441}, "sites": [["Cu", "4a", 0, 0, 0], ["Au", "4a", 0, 0, 0.4008], ["In", "8b", 0.25, 0.25, 0.2263], ["S", "8c", 0, 0.2469, 0.0972], ["S", "8d", 0.2151, 0, 0.8612]], "relaxed_in": "r²SCAN", "before_relaxation": {"source": "a calculated one from the Alexandria database", "space_group": "Fmm2", "cell": {"a": 8.06, "b": 8.096, "c": 11.54}, "sites": [["Cu", "4a", 0, 0, 0], ["Au", "4a", 0, 0, 0.4034], ["In", "8b", 0.25, 0.25, 0.2257], ["S", "8c", 0, 0.2458, 0.0957], ["S", "8d", 0.2153, 0, 0.8604]]}}, "notes_on_the_results": {"notes": ["Through its 4 S, Cu shares corners with 4 Au and 8 In. Through its 4 S, Au shares corners with 4 Cu and 8 In. Through its 4 S, In shares corners with 4 Cu, 4 Au and 4 In (In–S–In 104 to 107°).", "No moments survive from a start with parallel spins.", "The band gap is direct, at Γ."]}, "run_times": {"relaxation_and_ground_state": ["The learned potential PET-MAD, first guess at the structure, which DFT may not use (8 atoms): 11 s on 4 vCPUs (AMD EPYC).", "r²SCAN single point, 4 runs (8 atoms): from 7 s (75 k-points) to 20 s (256 k-points) on 4 vCPUs (AMD EPYC), summing to 65 s.", "r²SCAN relaxation, 2 runs (8 atoms): 13 s (5×5×5 k-mesh, 2 steps) and 23 s (4×4×4 k-mesh, 6 steps) on 4 vCPUs (AMD EPYC).", "r²SCAN single point with band energies, 2 runs (8 atoms, 128 k-points): 15 s (bands at 4 k-points) and 36 s (bands at 110 k-points) on 4 vCPUs (AMD EPYC).", "r²SCAN+SOC single point with band energies (8 atoms, 75 k-points, bands at 9 k-points): 14 s on 16 vCPUs (AMD EPYC).", "Together these used 15 vCPU-minutes."]}}